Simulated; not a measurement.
{"formula": "Fe7Ti3O15", "space_group": "Cc", "property": "effective masses", "method": {"name": "r²SCAN+U without spin–orbit coupling or phonons, as the bare bands' conductivity masses, averaged over each edge's carriers at 300 K", "program": "The DFT code and BoltzTraP2 26.3.1"}, "notes": ["A carrier's mass is the harmonic mean over directions.", "The distance to the next band is the least at one k-point, among the states within 0.1 eV of the edge.", "The moments are held in their order, which a real crystal may have lost at 300 K. Another order, even of nearly the same energy, can halve or double a heavy mass.", "Values are capped at 50 mₑ. A heavier mass is only rough, and the interpolation's noise can make it far too light.", "These masses can depend strongly on the U, and with the same U two codes differed by a quarter in one of our tests. Real carriers in such a crystal may hop as small polarons, which are left out.", "Coordinates of k are in the reciprocal axes of the conventional cell.", "The remaining notes are on the crystal's structure and ground state.", "In our tests on oxides, the gap in r²SCAN with a U missed measured ones by 0.5 eV on average, and was about as often too wide as too narrow.", "r²SCAN+U can choose the wrong magnetic order, or give one to a crystal that really has none."], "caution": "Some of these results are doubtful; see the notes after them.", "structure": {"cell": {"a": 9.663, "b": 5.093, "c": 21.195, "beta": 94.5}, "sites": [["Fe", "4a", 0, 0.2354, 0], ["Fe", "4a", 0.0952, 0.2545, 0.4435], ["Fe", "4a", 0.1079, 0.2615, 0.3017], ["Fe", "4a", 0.1976, 0.239, 0.7427], ["Fe", "4a", 0.2008, 0.2495, 0.6005], ["Fe", "4a", 0.2974, 0.235, 0.9], ["Fe", "4a", 0.3989, 0.2498, 0.1991], ["Ti", "4a", 0.2948, 0.2453, 0.0378], ["Ti", "4a", 0.4003, 0.2661, 0.3421], ["Ti", "4a", 0.4938, 0.2408, 0.6447], ["O", "4a", 0.0228, 0.0894, 0.7856], ["O", "4a", 0.0544, 0.4365, 0.2184], ["O", "4a", 0.0769, 0.0789, 0.6596], ["O", "4a", 0.1178, 0.3978, 0.0887], ["O", "4a", 0.1567, 0.0649, 0.5212], ["O", "4a", 0.1762, 0.4047, 0.9658], ["O", "4a", 0.2223, 0.1239, 0.3827], ["O", "4a", 0.2534, 0.4472, 0.8163], ["O", "4a", 0.2822, 0.0986, 0.2624], ["O", "4a", 0.3192, 0.3729, 0.6808], ["O", "4a", 0.3496, 0.048, 0.1139], ["O", "4a", 0.3768, 0.4256, 0.5621], ["O", "4a", 0.4197, 0.1133, 0.9862], ["O", "4a", 0.4513, 0.4584, 0.4141], ["O", "4a", 0.4855, 0.0627, 0.8582]], "relaxed_in": "r²SCAN+U (U = 2.5 eV on Fe and 1.4 eV on Ti)", "starting_structure": "a calculated one from the Materials Project"}, "values": {"electron_mass_mₑ": 13, "electron_masses_by_direction_mₑ": {"along b": 6.7, "along a": 13, "normal to the ab plane": "over 50"}, "electron_density_of_states_mass_mₑ": 10, "effective_density_of_conduction_states_at_300_K_per_cm3": 8.1e+20, "conduction_bottom_at": "near k = (0.16, 0.38, 0.06)", "distance_to_the_next_conduction_band_of_its_spin_eV": 0.01, "hole_mass_mₑ": "over 50", "hole_masses_by_direction_mₑ": {"along b": "over 50", "along a": "over 50", "normal to the ab plane": "over 50"}, "hole_density_of_states_mass_mₑ": 21, "effective_density_of_valence_states_at_300_K_per_cm3": 2.3e+21, "valence_top_at": "near k = (0.12, 0.36, −0.42)", "distance_to_the_next_valence_band_of_its_spin_eV": 0.09}, "ground_state": {"method": "r²SCAN+U", "program": "dft", "energy_above_hull_meV_per_atom": 30, "magnetic_order": "antiferromagnetic"}, "notes_on_the_results": {"notes": ["The conduction band comes within 0.02 eV of its bottom at a point near k = (0.12, 0.36, −0.42) too.", "Electrons, whose edge lies at a point near k = (0.16, 0.38, 0.06): 6.71 mₑ along b, 12.9 along a and over 55000 normal to the ab plane, with a harmonic mean of 13.2. Their band comes within 0.02 eV of that edge at a point near k = (0.12, 0.36, −0.42), where the gap counts as direct. Their density-of-states mass, with all bands and valleys, is 10.1 mₑ. At the edge's own wavevector, the next band of its spin lies 0.10 eV higher. Among the states within 0.1 eV of the edge, that vertical distance falls to about 0.01 eV.", "Holes, whose edge lies at a point near k = (0.12, 0.36, −0.42): 77 mₑ along b, 200 along a and over 100000 normal to the ab plane, with a harmonic mean of 170. Their density-of-states mass, with all bands and valleys, is 20.5 mₑ. At the edge's own wavevector, the next band of its spin lies 0.21 eV lower. Among the states within 0.1 eV of the edge, that vertical distance falls to about 0.09 eV."], "on_the_method": {"known_error": "We have no test on magnets or on bands as narrow as its electrons' and holes', whose masses depend strongly on the functional and the U, and whose real carriers often hop as small polarons."}}, "run_times": {"this_property": ["r²SCAN+U single point with band energies, 5 runs (50 atoms, 80 k-points, spin-polarised): from 98 s (bands at 2 k-points) to 11 min (bands at 320 k-points) on 16 vCPUs, summing to 33 min.", "BoltzTraP2, band interpolation and Boltzmann transport (50 atoms, 22 bands, 323 irreducible k-points): 5 s on 4 vCPUs (AMD EPYC).", "Together these used 8.9 vCPU-hours."]}}